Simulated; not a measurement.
{"formula": "K2TlRhBr6", "space_group": "R-3", "property": "refractive index and optical absorption", "method": {"name": "r²SCAN+rVV10 by independent particles, moved to HSE06's gap, without excitons, local fields, phonons or spin–orbit coupling", "program": "dft", "known_error": "In our tests on 54 crystals with direct gaps over 1.2 eV, it missed the refractive index measured below the gap by 3% on average, while Abbe numbers were about a quarter too high, and absorption near the edge was often only half the measured."}, "notes": ["If p, d or f levels of Tl form a band edge, spin–orbit coupling mixes them, which can brighten a weak or forbidden transition, though not one that parity forbids.", "The onsets share the error of HSE06's gap. In our tests on 13 compounds of Ru, Rh or Os without moments, to which it gave under 2.3 eV, HSE06's gap was always wider than the measured one, by 0.35 eV on average.", "In our tests on five halides of Tl or Pb, HSE06's gap with the coupling was 0.4 to 1.0 eV narrower than the measured one.", "Coordinates of k are in the reciprocal axes of the conventional cell.", "The remaining notes are on the crystal's structure and ground state.", "In our tests on compounds of Rh, Ir, Pd, Pt or Au with oxygen or a halogen, the gap in r²SCAN+rVV10 was typically 30 to 50% narrower than HSE06's, which may itself be too wide.", "With spin–orbit coupling a gap in r²SCAN+rVV10 is usually too narrow, so it needn't be nearer the real one than the gap without."], "caution": "Some of these results are doubtful; see the notes after them.", "structure": {"cell": {"a": 7.951, "c": 17.479}, "sites": [["K", "6c", 0, 0, 0.2597], ["Tl", "3a", 0, 0, 0], ["Rh", "3b", 0, 0, 0.5], ["Br", "18f", 0.0521, 0.2805, 0.5814]], "relaxed_in": "r²SCAN+rVV10", "starting_structure": "a calculated one from the Alexandria database"}, "values": {"refractive_index_at_long_wavelengths": 2.19, "electronic_permittivity": 4.81, "refractive_index_at_589_nm": 2.57, "refractive_index_at_589_nm_by_polarisation": {"across c": 2.63, "along c": 2.45}, "birefringence_at_long_wavelengths": 0.068, "birefringence_at_589_nm": 0.177, "abbe_number": null, "onset_of_direct_absorption_at_1_per_μm_eV": 2.33, "onset_above_band_gap_eV": 0.0, "onset_of_direct_absorption_at_10_per_μm_eV": 2.39, "direct_absorption_at_589_nm_per_μm": 0, "efficiency_of_an_ideal_solar_cell_0.5_μm_thick_by_direct_absorption_percent": 15.9}, "ground_state": {"method": "r²SCAN+rVV10", "program": "dft", "energy_above_hull_meV_per_atom": 43, "magnetic_order": "none"}, "notes_on_the_results": {"notes": ["Every transition is moved up by 0.69 eV, which makes the least direct gap 2.33 eV, as in HSE06. That is also its band gap.", "The transition across r²SCAN+rVV10's least direct gap, at a point near k = (0.2, 0.01, 1.25), is weak: its Kane energy 2|p|²/m is 0.40 eV, as a mean over polarisations (0.59 across c and 0.03 along c). The first transition at that point whose mean Kane energy is 1 eV or more lies 2.68 eV higher. But absorption is strong just above that gap, so the transition across the least direct gap doesn't describe the edge.", "The polarisations' onsets lie close together: their spread, from where one reaches 1 per μm to where all do, is 0.04 eV.", "Up to 9 eV, the mean ε₂, smoothed by 0.1 eV, has peaks of 4.2 at 2.8 eV, 5.3 at 3.7 eV and 3.8 at 5.5 eV.", "The mean index rises by 0.3287 from 656 to 486 nm, for an Abbe number of 4.8, which doesn't count, since the crystal absorbs at or near those wavelengths.", "Sunlight (AM1.5G) offers 8.6 mA/cm² above the band gap of 2.33 eV, of which a film 500 nm thick on a mirror, with no reflection at its front, absorbs 8.5. With only the radiative loss of a perfect absorber with that gap, a film's efficiency would be 15.9%.", "Spin–orbit coupling, which is left out, narrows the least direct gap by 0.10 eV, and may move the onsets by as much."]}, "run_times": {"this_property": ["HSE06 single point with band energies (10 atoms, 3×3×3 k-mesh, bands at 5 k-points): 13 s on 16 vCPUs (Intel Xeon).", "r²SCAN+rVV10 single point with independent-particle optics (10 atoms, 4×4×4 k-mesh, 106 bands, k·p interpolation between the k-points): 28 s on 4 vCPUs (Intel Xeon).", "r²SCAN+rVV10 single point with independent-particle optics (10 atoms, 4×4×4 k-mesh, 1 k-point for the optics, 25 empty bands): 15 s on 4 vCPUs (Intel Xeon).", "Together these used 6.3 vCPU-minutes."]}}